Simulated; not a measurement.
{"formula": "C4H11N2O6P", "space_group": "P2_1", "property": "orbital make-up of the electronic states", "method": {"name": "r²SCAN+rVV10, with Löwdin's projections of the states", "program": "our DFT code", "known_error": "In our tests on 61 crystals, our DFT code and VASP agreed within 0.05 eV on a centre and 1 point on a share nine times in ten, but another choice of orbitals often changes a share by 10 to 60% of itself, and typically moves a centre by 0.1 eV, or by 0.3 for an early metal's d and 0.7 for a metal's p."}, "notes": ["Our DFT code projects the states on free atoms' orbitals, made orthogonal by Löwdin's method, and our own script averages over energy, so counts and shares are approximate.", "A shell's centre is the mean energy of the middle 80% of its filled states, over all its element's atoms, and its marks are the means around their 10% and 90% points. Its count includes its share of the bonds, so a formally empty shell has one too.", "What a shell has below the lowest energy that is counted, as in the 2s bands of N, O and F, is left out, so its count can be short.", "Energies are from the valence-band top, and states are counted down to −12 eV. A shell may have gaps between its marks, so its centre is a mean and needn't be a level. Weight in a distant band can pull a mark far out, and the centre too.", "The shares of the highest filled and the lowest empty state are means over any states that are degenerate with them. Those within 0.3 eV can differ, since a flatter band nearby can outweigh that state.", "The rest of the states lies in shells that aren't named, such as most elements' outer s, or in no orbital, as between the atoms.", "The remaining notes are on the crystal's structure and ground state.", "In a crystal of molecules, the gap in r²SCAN+rVV10 was typically 35 to 45% narrower than by G₀W₀ in our tests."], "values": {"filled_shells": {"C 2p": {"electrons_per_atom": 2.3, "centre_eV": -5.16, "lower_mark_eV": -8.0, "upper_mark_eV": -2.2}, "H 1s": {"electrons_per_atom": 0.6, "centre_eV": -5.55, "lower_mark_eV": -8.8, "upper_mark_eV": -1.6}, "P 3p": {"electrons_per_atom": 1.5, "centre_eV": -5.04, "lower_mark_eV": -7.3, "upper_mark_eV": -2.6}, "O 2p": {"electrons_per_atom": 4.8, "centre_eV": -2.73, "lower_mark_eV": -7.1, "upper_mark_eV": -0.5}, "N 2p": {"electrons_per_atom": 3.8, "centre_eV": -5.62, "lower_mark_eV": -8.8, "upper_mark_eV": -0.5}}, "shares_within_0.3_eV_of_the_valence_band_top_percent": {"O 2p": 59, "N 2p": 22, "C 2p": 10, "H 1s": 5, "the rest": 3}, "shares_within_0.3_eV_of_the_conduction_band_bottom_percent": {"C 2p": 48, "O 2p": 24, "H 1s": 12, "N 2p": 7, "the rest": 9}, "shares_of_the_highest_filled_state_percent": {"O 2p": 55, "N 2p": 27, "C 2p": 9, "H 1s": 6, "the rest": 3}, "shares_of_the_lowest_empty_state_percent": {"C 2p": 43, "O 2p": 17, "H 1s": 16, "N 2p": 10, "the rest": 13}}, "structure": {"cell": {"a": 8.915, "b": 4.891, "c": 10.003, "beta": 91.61}, "sites": [["C", "2a", 0.0134, -0.0153, 0.1651], ["C", "2a", 0.1225, 0.6049, 0.6394], ["C", "2a", 0.1554, 0.1485, 0.1892], ["C", "2a", 0.2215, 0.5, 0.531], ["H", "2a", 0.0434, 0.7973, 0.1128], ["H", "2a", 0.0625, 0.6008, 0.9009], ["H", "2a", 0.0855, 0.2109, 0.6975], ["H", "2a", 0.1533, 0.4028, 0.4523], ["H", "2a", 0.246, 0.8575, 0.4152], ["H", "2a", 0.2848, 0.4105, 0.1023], ["H", "2a", 0.299, 0.3471, 0.5726], ["H", "2a", 0.3239, 0.1739, 0.8578], ["H", "2a", 0.3618, 0.8389, 0.5497], ["H", "2a", 0.3927, 0.6456, 0.4126], ["H", "2a", 0.4082, 0.6546, 0.9425], ["P", "2a", 0.4409, 1.0071, 0.815], ["O", "2a", 0.1005, 0.8515, 0.6569], ["O", "2a", 0.184, 0.3073, 0.0878], ["O", "2a", 0.2348, 0.1302, 0.2903], ["O", "2a", 0.3898, 0.705, 0.8464], ["O", "2a", 0.4203, 0.582, 0.1011], ["O", "2a", 0.4533, 0.0347, 0.6657], ["N", "2a", 0.0604, 0.4107, 0.7141], ["N", "2a", 0.3092, 0.724, 0.4735]], "relaxed_in": "r²SCAN+rVV10", "starting_structure": "a measured one from the Crystallography Open Database"}, "ground_state": {"method": "r²SCAN+rVV10", "program": "our DFT code", "energy_above_hull_meV_per_atom": 155, "magnetic_order": "none"}, "notes_on_the_results": {"notes": ["The remaining notes are on the crystal's structure and ground state.", "Its volume ends 5% smaller than in the measured structure from which it began. The calculation leaves out thermal and zero-point expansion."]}, "run_times": {"this_property": ["Our DFT code, r²SCAN+rVV10 single point with density of states (48 atoms, 45 k-points, 504-point k-mesh for the density of states): 2.5 min on 16 vCPUs (AMD EPYC)."]}}